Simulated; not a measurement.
{"formula": "K3PdH5", "space_group": "P4/mbm", "property": "Seebeck coefficient against doping and temperature", "of": {"carriers": "electrons"}, "method": {"name": "Boltzmann equation at a constant relaxation time, on HSE06's bands with spin–orbit coupling, as our own script fitted them to its levels and r²SCAN's", "program": "The DFT code and BoltzTraP2 26.3.1", "known_error": "In our only tests with gaps over 1 eV in r²SCAN, on three oxides and TiCoSb, whose gaps reach 2.2 eV, it fell short of all 14 measured coefficients, typically by a third."}, "notes": ["BoltzTraP2 interpolated the bands from 43 k-points that symmetry leaves distinct, and misses further points near the edges by about 3 meV.", "Each mass is that of one parabolic band with as many electrons and the same conductivity or Seebeck coefficient.", "The values without an axis are for grains of all orientations side by side.", "While one sign of carrier conducts, the coefficient depends on how the relaxation time changes with energy, and not on its length. The second set of values has scattering in proportion to the density of states, which in doped crystals missed measurements by more, nearly always falling short, and sometimes had the wrong sign.", "Doping only moves the Fermi level in the static crystal's bands, which is crude at 10²¹ per cm³. Phonon drag and polarons are left out, and whether the crystal can be so doped or so heated isn't calculated.", "The remaining notes are on the crystal's structure and ground state.", "The gap in r²SCAN is typically 20 to 30% too narrow, by our tests."], "structure": {"cell": {"a": 7.347, "c": 5.788}, "sites": [["K", "2a", 0, 0, 0], ["K", "4h", 0.1833, 0.6833, 0.5], ["Pd", "2d", 0, 0.5, 0], ["H", "2b", 0, 0, 0.5], ["H", "8k", 0.3869, 0.8869, 0.1987]], "relaxed_in": "r²SCAN", "starting_structure": "a measured one, of the deuterated compound, from the Crystallography Open Database"}, "values": {"net_doping_per_cm3": [1e+18, 1e+19, 1e+20, 1e+21], "seebeck_coefficient_microvolt_per_K": {"300 K": [-541, -347, -177, -81], "600 K": [-678, -481, -291, -135], "900 K": [-744, -546, -351, -169]}, "seebeck_coefficient_with_scattering_by_density_of_states_microvolt_per_K": {"300 K": [-442, -250, -97, 7], "600 K": [-567, -370, -183, -37], "900 K": [-643, -445, -251, -83]}, "seebeck_coefficient_by_axis_microvolt_per_K": {"a": {"300 K": [-543, -349, -181, -83], "600 K": [-683, -486, -296, -138], "900 K": [-749, -551, -355, -173]}, "c": {"300 K": [-539, -344, -173, -78], "600 K": [-671, -474, -284, -128], "900 K": [-737, -539, -343, -162]}}, "conductivity_over_relaxation_time_1e18_per_ohm_m_s": {"300 K": [0.027, 0.27, 2.5, 20], "600 K": [0.021, 0.21, 2.0, 16], "900 K": [0.016, 0.16, 1.5, 13]}, "conductivity_over_relaxation_time_by_axis_1e18_per_ohm_m_s": {"a": {"300 K": [0.023, 0.23, 2.2, 18], "600 K": [0.019, 0.19, 1.8, 15], "900 K": [0.014, 0.14, 1.4, 12]}, "c": {"300 K": [0.034, 0.34, 3.2, 23], "600 K": [0.025, 0.25, 2.4, 19], "900 K": [0.018, 0.18, 1.8, 15]}}, "fermi_level_above_the_conduction_band_bottom_eV": {"300 K": [-0.09, -0.03, 0.05, 0.18], "600 K": [-0.26, -0.14, -0.01, 0.14], "900 K": [-0.47, -0.29, -0.1, 0.1]}, "conductivity_mass_in_electron_masses": {"300 K": [1.1, 1.1, 1.1, 1.4], "600 K": [1.3, 1.3, 1.4, 1.8], "900 K": [1.8, 1.8, 1.8, 2.2]}, "seebeck_mass_in_electron_masses": {"300 K": [1.4, 1.5, 1.7, 2.8], "600 K": [2.1, 2.1, 2.2, 2.6], "900 K": [2.3, 2.3, 2.4, 2.4]}, "highest_power_factor_over_relaxation_time_1e10_W_per_m_K2_s": {"300 K": 13, "600 K": 29, "900 K": 37}, "doping_at_that_power_factor_per_cm3": {"300 K": 9e+20, "600 K": 8e+20, "900 K": 9e+20}, "seebeck_coefficient_at_that_power_factor_microvolt_per_K": {"300 K": -84, "600 K": -146, "900 K": -174}, "with_a_coefficient_of_at_least_100_microvolt_per_K": {"highest_power_factor_over_relaxation_time_1e10_W_per_m_K2_s": {"300 K": 12}, "doping_at_that_power_factor_per_cm3": {"300 K": 5e+20}, "seebeck_coefficient_at_that_power_factor_microvolt_per_K": {"300 K": -101}}, "gap_of_these_bands_eV": 4.12}, "ground_state": {"method": "r²SCAN", "program": "dft", "energy_above_hull_meV_per_atom": 0, "magnetic_order": "none"}, "notes_on_the_results": {"notes": ["The bands are r²SCAN's, corrected by a fit to HSE06's own levels at 36 k-points. Near the edges the fit misses a point that is left out of it by about 8 meV, on average.", "The bands have a gap of 4.12 eV, against a gap of 3.32 eV in r²SCAN with spin–orbit coupling.", "Within 0.3 eV of their bottom, the conduction bands have minima at Z (one valley), at Z (one valley, 0.04 eV higher) and at a point near k = (0.27, 0.27, 0) (4 valleys, 0.15 eV higher). Here k is in the reciprocal axes of the conventional cell. Valleys with a barrier of under 15 meV between them count as one.", "The highest power factor is sought among the dopings of 10¹⁷ to 10²¹ per cm³ that give the coefficient the carriers' own sign, and leave the Fermi level within 0.5 eV of the gap. At 300 K its coefficient is under 100 μV/K in size, so the carriers' own conduction of heat would leave a poor thermoelectric."]}, "run_times": {"this_property": ["r²SCAN+SOC single point with band energies, 4 runs (18 atoms, 36 k-points): from 8 s (bands at 8 k-points) to 16 s (bands at 24 k-points) on 16 vCPUs (AMD EPYC), summing to 48 s.", "Gaussian-process model of a hybrid's correction to the bands, 3 runs: 1 s each on 4 vCPUs (AMD EPYC), summing to 3 s.", "HSE06+SOC single point with band energies, 2 runs (18 atoms, 3×3×3 k-mesh, light settings): 72 s (bands at 12 k-points) and 74 s (bands at 18 k-points) on 16 vCPUs (AMD EPYC).", "BoltzTraP2, band interpolation and Boltzmann transport (18 atoms, 10 bands, 43 irreducible k-points): 4 s on 4 vCPUs (AMD EPYC).", "BoltzTraP2, band interpolation and search for valleys (18 atoms, 10 bands, 43 irreducible k-points): 2 s on 4 vCPUs (AMD EPYC).", "Together these used 52 vCPU-minutes."]}}